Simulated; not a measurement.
{"formula": "Ba3Sr4O7", "space_group": "Immm", "property": "surface energy and band edges", "of": {"face": "(0 1 1)", "termination": "half a plane of O, with Sr at 0.38 Å, O at 0.73 Å, Sr at 1.12 Å, O at 1.45 Å and Ba at 1.86 Å beneath it as cut"}, "method": {"name": "r²SCAN on a slab, with HSE06 for the band edges that are marked so", "program": "dft", "known_error": "In our tests on ten faces, ionisation energies were on average 0.4 eV off in HSE06 and 0.8 in r²SCAN, and up to 1.1 and 1.7 too low (MgO), and seven faces' affinities 0.3 and 0.4 eV off on average, and up to 0.9 and 1.2; the surface energy is untested."}, "notes": ["The band edges are the crystal's own, and leave out the face's states in the gap.", "The cut leaves half of one plane on each side, and a face that ends in a whole plane can have very different values.", "The cut breaks 11.8 Sr–O (2.67 to 2.68 Å) and 5.9 Ba–O (2.67 Å) bonds per nm², for the two new faces together.", "The slab is bare and stoichiometric. A learned potential (PET-OMat) chose its cut and starting positions, from which r²SCAN relaxed it, with its middle held. A reconstruction may have been missed.", "The remaining notes are on the crystal's structure and ground state.", "The gap in r²SCAN is typically 20 to 30% too narrow, by our tests."], "caution": "Some of these results are doubtful; see the notes after them.", "structure": {"cell": {"a": 3.763, "b": 5.336, "c": 26.466}, "sites": [["Ba", "2a", 0, 0, 0], ["Ba", "4i", 0, 0, 0.1451], ["Sr", "4i", 0, 0, 0.2852], ["Sr", "4i", 0, 0, 0.4282], ["O", "2d", 0.5, 0, 0.5], ["O", "4j", 0.5, 0, 0.0735], ["O", "4j", 0.5, 0, 0.2221], ["O", "4j", 0.5, 0, 0.3597]], "relaxed_in": "r²SCAN", "starting_structure": "a calculated one from the Materials Project", "slab": {"atoms": 84, "thickness_A": 15.7, "surface_cell": {"a": 7.53, "b": 13.63, "gamma": 82.1}}}, "values": {"surface_energy_J_per_m2": 0.66, "ionisation_energy_eV": 3.62, "electron_affinity_eV": 0.74, "ionisation_energy_hse06_eV": 4.25, "electron_affinity_hse06_eV": 0.39, "gap_at_face_eV": 2.54, "empty_surface_states_below_conduction_bottom_eV": 0.33, "tensile_surface_stress_averaged_over_directions_N_per_m": 0.3, "outer_atoms_move_out_from_slab_middle_A": {"O": -0.19}}, "ground_state": {"method": "r²SCAN", "program": "dft", "energy_above_hull_meV_per_atom": 36, "magnetic_order": "none"}, "notes_on_the_results": {"notes": ["The lowest of the face's empty states lies only 1.08 eV under the vacuum level, and so may reach well outside the face.", "Another cut of this face gives 0.64 J/m²."]}, "run_times": {"this_property": ["The learned potential PET-OMat, first guess at the structure, which DFT may not use (14 atoms): 6 s on 4 vCPUs (Intel Xeon).", "The learned potential PET-OMat, screening and relaxations of candidate slabs, 3 runs (at most 128 atoms): from 42 s (1 face) to 4.5 min (15 faces) on 16 vCPUs (Intel Xeon), summing to 6.5 min.", "r²SCAN relaxation in a fixed cell (56 atoms, 3 k-points, cell with vacuum, 4 steps): 24 s on 16 vCPUs (AMD EPYC).", "r²SCAN single point (56 atoms, 8 k-points, cell with vacuum): 48 s on 16 vCPUs (Intel Xeon).", "r²SCAN single point, 3 runs: from 15 s (28 atoms, 30 k-points) to 30 s (14 atoms, 72 k-points) on 4 vCPUs, summing to 66 s.", "r²SCAN relaxation in a fixed cell, 7 runs (cell with vacuum): from 12 s (28 atoms, 9 k-points, 4 steps) to 88 s (84 atoms, 6 k-points, 7 steps) on 16 vCPUs, summing to 5.5 min.", "r²SCAN single point, 8 runs (cell with vacuum): from 13 s (56 atoms, 2 k-points) to 56 s (84 atoms, 8 k-points) on 16 vCPUs (AMD EPYC), summing to 3.9 min.", "r²SCAN single point, 2 runs (28 atoms, cell with vacuum): 22 s (6 k-points) and 38 s (12 k-points) on 4 vCPUs (AMD EPYC).", "r²SCAN single point (56 atoms, 6 k-points, cell with vacuum): 3 s on one H100 GPU.", "r²SCAN single point with band energies, 4 runs (cell with vacuum): from 43 s (56 atoms, 12 k-points, bands at 22 k-points) to 1.9 min (84 atoms, 6 k-points, bands at 17 k-points) on 16 vCPUs (AMD EPYC), summing to 6.0 min.", "r²SCAN single point with band energies, 2 runs (14 atoms, bands at 1 k-point): 8 s (48 k-points) and 11 s (49 k-points) on 4 vCPUs (AMD EPYC).", "HSE06 single point with band energies (14 atoms, 49 k-points, bands at 3 k-points): 17 s on 16 vCPUs (AMD EPYC).", "HSE06 single point, 4 runs (cell with vacuum): from 19 s (28 atoms, 6 k-points) to 91 s (56 atoms, 3 k-points) on 16 vCPUs (AMD EPYC), summing to 3.6 min.", "Together these used 7.4 vCPU-hours and 3 s of an H100.", "These runs were for 4 cuts of its faces together."]}}